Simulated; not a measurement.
{"series": "The residual resistivity of NiAl (CsCl type) with B on sites of Al", "what_changes": "their number", "about": "These values are gathered from the members' own records, and the series may have further members that aren't given here. A pair of members is compared in the methods that have both. The methods disagree on it if two put it in opposite orders, each by more than any stated margin, and it's otherwise too close to tell if one is within that margin. Signs are counted likewise. A percentage is null where the mean size is within the margin. Agreement between methods doesn't show that they're right.", "quantities": [{"quantity": "the residual resistivity, in µΩ·cm", "methods_and_checks": ["The Kubo–Greenwood formula on plane-wave DFT in VASP, with our own extrapolation from an added scattering rate η to none, in three random supercells of about 200 sites, with their atoms at rest after relaxations by a learned potential and then PBEsol. The cells' scatter leaves a value unsure by several per cent or more, in all the methods alike, so close members' order is unsure. We didn't calculate whether a crystal would hold so much disorder. We compared about 680 of our results with about 3 defects for each 100 sites, in PBEsol, with the dilute limit by another method and program, which they needn't match exactly. In hosts with ample carriers, about 530 defects with no spin gave a median of 0.99 times that limit, with four fifths between 0.78 and 1.22 times, and all between 0.3 and 2.5. Another 70 weak scatterers, whose limit is under 5 µΩ·cm, gave 0.8 to 2.3 times, and 34 that were run with spin 0.2 to 1.9. In semimetals and other hosts with few carriers, 46 gave 0.1 to 3.3 times. That leaves out the cases that we call unresolved and ten whose guests lay in another place, and no larger amount was compared. The functionals share these errors, so their spread is no bound on them. This method narrowly passed its lab check on crystals. r²SCAN (or PBEsol, for three with moments) was off by a factor of 1.32 on average, where our limit for passing is 1.35, against the measured residual resistivities of 21 crystals with 2 to 26% of vacancies or solutes. It gave 0.6 to 1.3 times the measured value, but 3.5 times for one nitride whose perfect crystal is unstable. It put in the right order all ten pairs that differ only in amount, and whose measured values differ by over 20%. None had interstitials or exchanged atoms, and none was of NiAl, TiN, Ru, Mo, Rh or Ir."], "members": [{"member": "2.8 for each 100 of all its sites, which is 6% of its Al sites", "note": "In the relaxation up to 6 of a cell's atoms on sites moved by over 0.6 Å, so many of its defects may have changed their form, and the name says only how they began.", "r²SCAN": 15.1, "PBEsol": 14.4, "LDA": 14.1}, {"member": "6.1 for each 100 of all its sites, which is 12% of its Al sites", "note": "In the relaxation up to 13 of a cell's atoms on sites moved by over 0.6 Å, so many of its defects may have changed their form, and the name says only how they began.", "r²SCAN": 37.2, "PBEsol": 35.9, "LDA": 34.8}, {"member": "11.8 for each 100 of all its sites, which is 24% of its Al sites", "note": "In the relaxation up to 20% of a cell's atoms on sites moved by over 0.6 Å, so the lattice has partly rebuilt itself, and the name says only how it began. A relaxation stopped early, with forces of up to 0.11 eV/Å and pressures of up to 0.6 GPa.", "r²SCAN": 79.2, "PBEsol": 76.1, "LDA": 74.2}], "agreement": {"margin": 2.0, "all methods": {"on_each_member's_sign": {"agree": 3, "disagree": 0}, "on_each_pair's_order": {"agree": 3, "disagree": 0}}, "PBEsol against r²SCAN": {"on_each_member's_sign": {"agree": 3, "disagree": 0}, "on_each_pair's_order": {"agree": 3, "disagree": 0}, "mean_difference": -1.7, "mean_absolute_difference_as_percent_of_the_mean_size": 3.9, "mean_absolute_difference_in_changes_between_members_as_percent_of_their_mean_size": 3.7}, "LDA against r²SCAN": {"on_each_member's_sign": {"agree": 3, "disagree": 0}, "on_each_pair's_order": {"agree": 3, "disagree": 0}, "mean_difference": -2.8, "mean_absolute_difference_as_percent_of_the_mean_size": 6.4, "mean_absolute_difference_in_changes_between_members_as_percent_of_their_mean_size": 6.2}}}]}